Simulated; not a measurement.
{"formula": "Ac2CuUS6", "space_group": "C2/m", "property": "band gap", "method": {"name": "HSE06, without phonons or spin–orbit coupling", "program": "dft", "known_error": "We have no test on such magnets, and in our tests on four magnetic dioxides of actinides HSE06 missed the measured gap by 0.3 eV on average."}, "notes": ["Whether the gap is direct is judged in the zone of the magnetic cell, which is twice as large as the crystal's primitive cell and folds its bands.", "Spin–orbit coupling, which is left out, splits a partly filled f shell, and may change this gap markedly.", "The remaining notes are on the crystal's structure and ground state.", "A partly filled 5f shell has several states in r²SCAN, and a calculation can end in one that is up to 0.1 eV per atom above the lowest, with another gap and another ranking of the magnetic orders.", "The ground state's moments on uranium are the spins alone, without the orbital moments that spin–orbit coupling brings. The real moments on uranium, and their order, may be quite different, or they may vanish.", "r²SCAN puts the filled 5f levels of uranium too high and the empty ones too low, so the real gap may be much wider than r²SCAN's.", "r²SCAN can choose the wrong magnetic order, or give one to a crystal that really has none."], "values": {"band_gap_eV": 1.78, "gap_type": "indirect, but nearly direct", "least_direct_gap_eV": 1.79, "band_gap_with_spin_orbit_eV": null}, "structure": {"cell": {"a": 12.024, "b": 6.797, "c": 7.08, "beta": 123.31}, "sites": [["Cu", "2a", 0, 0, 0], ["Ac", "4i", 0.2614, 0, 0.7839], ["U", "2d", 0, 0.5, 0.5], ["S", "4i", 0.249, 0, 0.3534], ["S", "8j", 0.056, 0.2425, 0.8132]], "relaxed_in": "r²SCAN", "starting_structure": "a calculated one from the Alexandria database"}, "ground_state": {"method": "r²SCAN", "program": "dft", "energy_above_hull_meV_per_atom": 101, "band_gap_eV": 0.93, "band_gap_with_spin_orbit_eV": 0.85, "magnetic_order": "antiferromagnetic"}, "notes_on_the_results": {"notes": ["HSE06 with spin–orbit coupling isn't set up here for magnets. The change that the coupling makes in r²SCAN would leave a gap of 1.69 eV, but what it does to this partly filled shell there needn't hold in HSE06."]}, "run_times": {"this_property": ["HSE06 single point with band energies, 2 runs (20 atoms, 8 k-points, bands at 7 k-points, spin-polarised): 8.8 to 10 min each on 32 vCPUs.", "PBEsol+U single point, 2 runs (20 atoms, 8 k-points, spin-polarised): 42 s to 4.1 min each on 4 vCPUs (AMD EPYC).", "PBEsol+U search for the lowest filling of the orbitals (20 atoms, 8 k-points, spin-polarised, light settings): 2.0 min on 4 vCPUs (Intel Xeon).", "Together these used 11 vCPU-hours."]}}